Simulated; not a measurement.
{"material": "amorphous SiO₂/largely crystalline HfO₂ with an oxide layer of 75% V and 25% Ca", "family": "dipole layers between amorphous silica and largely crystalline hafnia", "design": {"dopant": "Ca", "codopant": "V", "share": 75}, "added_cations_1e14_per_cm2": {"Ca": 1.81, "V": 5.44}, "method": "Learned potentials made this structure. NEP89 quenched the two films, and PET-MAD relaxed them, and then, with every mass set to 25 u, melted the middle of the stack at 5000 K, held it at 3200 K for 4.5 ps, cooled it to 1400 K in 9 ps and then to 100 K, and relaxed it. r²SCAN at 500 eV (PAW, Γ point, dipole correction) then relaxed it for up to 12 steps, towards 0.12 eV/Å. Atoms tagged 0 stayed where the potentials put them, and those tagged 2 moved as one body. The undoped stacks' and crystalline oxides' values were calculated beforehand in the DFT code, with the same PAW files. A threshold shift is the vacuum step of a blank, which is the same stack with a layer of HfO₂, less this stack's.", "check_against_measurements": "This method missed its check: for six elements, differences between mean shifts were 0.32 V off, where 0.25 was allowed and predicting no change gives 0.44. That supports a large change's direction, and not its size. The other quantities are unchecked. No measured shift was compared for Ca. No measured shift was compared for V.", "limits": "There is no silicon channel, gate metal or fixed charge, and the layer was put at the interface by hand. The potentials have no explicit long-range electrostatics. PET-MAD's energies favour large dipoles more than r²SCAN's do, so it probably exaggerates differences between layers. The slab's free faces can set its gap. The melt's height is fixed by an assumed volume for each oxide, which the added thickness mostly repeats.", "note": "This is one small glass. Its step scatters from glass to glass by 0.6 to 1.2 V, depending on the layer, so only the mean of many is a prediction. A state's shares are as the DFT code divides it among the atoms, and another division would give other shares.", "zero_of_the_shifts": "The blank only adds HfO₂ to HfO₂, which should shift nothing, yet its vacuum step lies 0.26 ± 0.05 V from that of the stack with no layer, for an unknown cause. So the zero of these shifts is unsure by about that much, and those from the blank were mostly more negative than the measured ones.", "threshold_shift_of_all_cells_V": {"mean": -0.392, "standard_error": 0.072, "cells": 125, "mean_from_the_stack_with_no_layer": -0.116}, "r2SCAN": {"vacuum_step_hafnia_less_silica_eV": -0.731, "slab_gap_eV": 2.312, "highest_filled_state_shares": {"O": 0.92, "Si": 0.0, "Hf": 0.06, "V": 0.01, "Ca": 0.01}, "lowest_empty_state_shares": {"O": 0.26, "Si": 0.03, "Hf": 0.0, "V": 0.71, "Ca": 0.0}, "threshold_shift_V": -0.895, "largest_force_left_eV_per_angstrom": 0.087, "dopants": {"Ca": {"effective_coordination_number": 4.34, "oxygen_bond_angstrom": 2.312, "share_of_its_oxygens_on_Si": 0.0, "share_of_its_oxygens_on_Hf": 0.7}, "V": {"effective_coordination_number": 3.84, "oxygen_bond_angstrom": 1.709, "share_of_its_oxygens_on_Si": 0.29, "share_of_its_oxygens_on_Hf": 0.58}}, "Si_O_Si_bridges": 44, "oxygens_on_one_Si": 8, "O_O_bonds": 0}, "structure_from_the_learned_potentials": {"cell_angstrom": [10.5, 10.5, 30.0], "elements": "O Si O O O O O O O O O O O Si Si Si O O Si Si O O O O Si Si O Si Si O Si O Si O O O O Si O Si Si O O O Si O O O O O Si O O O O O O O Si O Si O Si O O Si Si Si Si O O O O Hf O O O Hf O O O Hf O O Hf O O Hf Hf O O Hf O O O O Hf O O O O Hf Hf O Hf O Hf Hf O Hf O O O Hf O O Hf O O Hf O O O Hf Hf O Hf O O O O Hf Hf O O Hf O O O O O Hf O O O O O V O O O O O V O V O Ca Ca V O O O O V O O O V", "tags": "1001100011101111001100100000111001101100011111010110100111100001110011001211212221112211222111111221212222212112122211212211211122122112211122211111111111111111111111111", "positions_angstrom": [[8.192, 9.037, 12.606], [8.002, 7.991, 6.109], [7.133, 3.147, 7.48], [8.002, 6.494, 9.499], [1.177, 6.213, 10.606], [8.863, 3.274, 5.572], [6.727, 7.056, 5.722], [1.797, 2.548, 8.559], [9.788, 7.261, 11.921], [6.759, 6.824, 13.748], [3.189, 7.802, 9.951], [3.029, 1.208, 6.645], [0.052, 9.886, 12.06], [4.46, 9.119, 12.474], [9.637, 3.51, 11.652], [5.17, 6.438, 13.666], [7.755, 9.486, 5.447], [6.931, 1.698, 5.223], [4.896, 4.752, 11.358], [2.8, 0.785, 13.476], [6.109, 5.636, 7.855], [7.339, 0.576, 7.583], [10.401, 3.542, 10.22], [2.779, 5.827, 8.46], [5.842, 5.8, 6.268], [6.678, 1.872, 8.35], [9.803, 2.257, 8.028], [6.895, 0.259, 6.024], [4.414, 8.786, 9.513], [1.378, 6.491, 13.324], [0.479, 6.183, 12.061], [10.271, 7.116, 8.24], [10.006, 3.238, 6.709], [1.924, 1.303, 12.217], [5.366, 3.229, 11.092], [5.298, 10.439, 6.027], [5.897, 5.674, 10.526], [6.856, 2.62, 11.228], [10.113, 4.796, 7.155], [2.876, 5.554, 6.861], [8.895, 7.682, 8.898], [7.2, 1.876, 9.849], [8.027, 3.694, 11.534], [4.677, 9.594, 10.921], [9.446, 8.796, 11.594], [9.93, 2.045, 12.312], [8.03, 8.326, 7.693], [3.423, 5.134, 10.867], [1.516, 6.285, 6.276], [4.247, 1.579, 13.568], [0.445, 0.912, 11.708], [4.183, 9.732, 8.192], [5.667, 9.739, 13.416], [0.881, 2.665, 6.06], [4.234, 6.1, 6.137], [9.155, 8.845, 10.005], [5.074, 5.002, 12.934], [4.501, 7.525, 12.646], [2.656, 6.264, 9.985], [3.01, 3.944, 6.667], [10.464, 6.344, 6.816], [6.355, 4.455, 5.452], [4.367, 0.51, 7.23], [10.235, 4.762, 12.478], [0.385, 0.975, 10.093], [6.408, 6.429, 9.228], [2.219, 2.569, 6.979], [7.271, 3.165, 5.867], [0.354, 2.334, 9.241], [5.708, 7.885, 9.164], [9.401, 7.14, 5.81], [5.075, 1.674, 8.133], [5.66, 9.434, 19.269], [9.174, 10.108, 24.349], [7.989, 9.081, 17.807], [8.87, 1.732, 18.927], [5.674, 8.644, 22.956], [9.412, 6.065, 20.621], [2.174, 0.867, 22.769], [2.175, 3.392, 22.958], [7.424, 0.901, 24.725], [7.356, 8.365, 19.504], [4.0, 7.361, 21.121], [8.955, 7.061, 18.949], [7.423, 7.526, 23.246], [3.922, 6.152, 24.717], [2.033, 8.019, 19.06], [3.836, 3.689, 18.636], [2.174, 10.109, 24.35], [3.925, 8.96, 24.777], [9.172, 0.861, 22.766], [5.54, 0.592, 20.574], [7.358, 1.966, 21.146], [0.686, 5.237, 20.013], [6.144, 6.681, 18.97], [7.401, 7.032, 21.149], [7.376, 3.029, 19.389], [3.924, 0.902, 24.721], [2.174, 8.642, 22.958], [1.606, 3.988, 15.047], [5.675, 6.118, 22.764], [2.104, 6.523, 20.539], [3.924, 2.277, 23.25], [9.174, 3.387, 22.961], [5.674, 4.861, 24.346], [7.421, 3.711, 24.776], [3.922, 7.528, 23.247], [0.683, 5.746, 15.089], [7.423, 8.96, 24.772], [3.925, 9.334, 18.206], [3.365, 2.654, 16.826], [0.425, 3.708, 24.776], [8.657, 4.31, 20.185], [5.675, 10.11, 24.349], [9.176, 8.639, 22.958], [0.421, 6.15, 24.726], [9.21, 0.766, 20.63], [7.664, 9.951, 20.707], [9.177, 6.111, 22.765], [2.236, 1.233, 20.608], [2.168, 6.116, 22.767], [3.924, 3.711, 24.775], [5.732, 4.253, 19.552], [8.995, 7.492, 16.874], [0.423, 7.522, 23.251], [3.573, 10.349, 20.06], [5.37, 5.937, 20.695], [3.542, 5.051, 20.227], [0.424, 8.958, 24.777], [7.423, 6.152, 24.717], [4.038, 2.043, 21.17], [2.174, 4.86, 24.349], [7.423, 2.274, 23.251], [0.393, 7.437, 21.214], [2.092, 10.317, 17.8], [0.424, 2.274, 23.25], [5.674, 3.394, 22.955], [0.34, 2.0, 21.134], [5.81, 1.681, 18.93], [0.054, 8.769, 17.189], [5.676, 0.868, 22.768], [9.174, 4.859, 24.349], [0.422, 0.899, 24.721], [4.121, 7.419, 17.528], [9.432, 7.134, 14.683], [5.008, 4.813, 17.063], [4.457, 6.334, 15.071], [5.877, 0.948, 13.709], [2.002, 1.058, 14.835], [2.062, 6.863, 15.937], [2.691, 5.106, 17.723], [6.869, 1.528, 12.41], [2.257, 2.632, 19.254], [1.944, 2.497, 15.924], [7.179, 6.484, 16.556], [3.492, 6.21, 16.597], [0.666, 2.321, 16.909], [6.72, 0.286, 17.117], [0.113, 3.486, 18.766], [8.052, 7.963, 14.023], [0.349, 10.206, 19.866], [10.088, 5.787, 16.741], [6.637, 1.317, 15.08], [7.583, 4.11, 17.622], [0.989, 9.288, 18.483], [3.118, 9.729, 13.135], [7.723, 8.9, 15.302], [4.704, 10.153, 16.745], [6.496, 5.417, 17.633]]}, "structure_after_r2SCAN": {"cell_angstrom": [10.5, 10.5, 30.0], "elements": "O Si O O O O O O O O O O O Si Si Si O O Si Si O O O O Si Si O Si Si O Si O Si O O O O Si O Si Si O O O Si O O O O O Si O O O O O O O Si O Si O Si O O Si Si Si Si O O O O Hf O O O Hf O O O Hf O O Hf O O Hf Hf O O Hf O O O O Hf O O O O Hf Hf O Hf O Hf Hf O Hf O O O Hf O O Hf O O Hf O O O Hf Hf O Hf O O O O Hf Hf O O Hf O O O O O Hf O O O O O V O O O O O V O V O Ca Ca V O O O O V O O O V", "tags": "1001100011101111001100100000111001101100011111010110100111100001110011001211212221112211222111111221212222212112122211212211211122122112211122211111111111111111111111111", "positions_angstrom": [[8.162, 9.01, 12.7], [8.002, 7.991, 6.109], [7.133, 3.147, 7.48], [8.0, 6.483, 9.474], [1.187, 6.27, 10.68], [8.863, 3.274, 5.572], [6.727, 7.056, 5.722], [1.797, 2.548, 8.559], [9.816, 7.28, 12.056], [6.767, 6.872, 13.932], [3.19, 7.808, 9.932], [3.029, 1.208, 6.645], [-0.022, 9.918, 12.087], [4.438, 9.18, 12.535], [9.615, 3.549, 11.598], [5.184, 6.477, 13.798], [7.755, 9.486, 5.447], [6.931, 1.698, 5.223], [4.894, 4.828, 11.397], [2.754, 0.868, 13.517], [6.109, 5.636, 7.855], [7.339, 0.576, 7.583], [10.422, 3.557, 10.191], [2.779, 5.827, 8.46], [5.842, 5.8, 6.268], [6.678, 1.872, 8.35], [9.803, 2.257, 8.028], [6.895, 0.259, 6.024], [4.416, 8.797, 9.526], [1.364, 6.436, 13.441], [0.493, 6.181, 12.146], [10.271, 7.116, 8.24], [10.006, 3.238, 6.709], [1.825, 1.356, 12.288], [5.36, 3.308, 11.1], [5.298, 10.439, 6.027], [5.875, 5.754, 10.545], [6.844, 2.691, 11.218], [10.113, 4.796, 7.155], [2.876, 5.554, 6.861], [8.895, 7.682, 8.898], [7.151, 1.869, 9.869], [8.019, 3.778, 11.417], [4.651, 9.576, 10.957], [9.403, 8.776, 11.67], [9.832, 2.07, 12.255], [8.03, 8.326, 7.693], [3.415, 5.172, 10.895], [1.516, 6.285, 6.276], [4.204, 1.667, 13.514], [0.375, 0.933, 11.723], [4.183, 9.732, 8.192], [5.641, 9.885, 13.42], [0.881, 2.665, 6.06], [4.234, 6.1, 6.137], [9.124, 8.791, 10.069], [5.09, 5.085, 12.97], [4.502, 7.604, 12.824], [2.64, 6.278, 9.992], [3.01, 3.944, 6.667], [10.464, 6.344, 6.816], [6.355, 4.455, 5.452], [4.367, 0.51, 7.23], [10.227, 4.76, 12.448], [0.387, 0.982, 10.104], [6.402, 6.452, 9.223], [2.219, 2.569, 6.979], [7.271, 3.165, 5.867], [0.358, 2.331, 9.238], [5.722, 7.918, 9.155], [9.401, 7.14, 5.81], [5.075, 1.674, 8.133], [5.605, 9.232, 19.825], [9.251, 10.088, 24.674], [7.877, 9.014, 18.007], [9.003, 1.824, 19.261], [5.75, 8.624, 23.28], [9.45, 6.083, 20.939], [2.251, 0.847, 23.094], [2.252, 3.373, 23.282], [7.501, 0.881, 25.05], [7.405, 8.377, 19.798], [4.065, 7.309, 21.449], [9.019, 7.072, 19.226], [7.5, 7.506, 23.57], [3.999, 6.132, 25.041], [2.093, 8.005, 19.344], [3.831, 3.787, 18.838], [2.251, 10.09, 24.675], [4.002, 8.94, 25.101], [9.249, 0.842, 23.091], [5.643, 0.543, 20.895], [7.44, 1.976, 21.47], [0.716, 5.263, 20.302], [6.234, 6.606, 19.248], [7.455, 7.05, 21.448], [7.417, 3.017, 19.709], [4.001, 0.882, 25.045], [2.251, 8.622, 23.283], [1.623, 4.1, 15.286], [5.752, 6.098, 23.089], [2.14, 6.548, 20.861], [4.001, 2.257, 23.574], [9.251, 3.368, 23.285], [5.751, 4.841, 24.67], [7.498, 3.692, 25.1], [3.999, 7.508, 23.572], [0.757, 5.885, 15.307], [7.5, 8.94, 25.097], [3.979, 9.292, 18.586], [3.36, 2.711, 17.012], [0.502, 3.689, 25.1], [8.631, 4.363, 20.524], [5.752, 10.091, 24.674], [9.252, 8.619, 23.282], [0.498, 6.13, 25.05], [9.298, 0.812, 20.943], [7.754, 9.981, 20.939], [9.254, 6.091, 23.089], [2.363, 1.331, 20.931], [2.245, 6.096, 23.091], [4.001, 3.691, 25.1], [5.707, 4.162, 19.854], [9.044, 7.481, 17.178], [0.5, 7.502, 23.575], [3.609, 10.421, 20.334], [5.435, 5.901, 20.988], [3.566, 5.124, 20.395], [0.501, 8.939, 25.102], [7.5, 6.133, 25.042], [4.143, 2.064, 21.492], [2.25, 4.84, 24.673], [7.5, 2.254, 23.576], [0.444, 7.453, 21.532], [2.146, 10.287, 18.086], [0.501, 2.254, 23.574], [5.751, 3.374, 23.28], [0.442, 1.987, 21.455], [6.031, 1.514, 19.229], [0.048, 8.81, 17.474], [5.753, 0.848, 23.093], [9.251, 4.839, 24.674], [0.499, 0.879, 25.046], [4.237, 7.426, 17.729], [9.442, 7.267, 14.942], [5.071, 4.828, 17.301], [4.49, 6.267, 15.211], [5.838, 1.083, 13.72], [2.04, 1.172, 14.915], [2.157, 7.002, 16.112], [2.714, 5.175, 17.864], [6.892, 1.692, 12.482], [2.32, 2.68, 19.504], [1.962, 2.563, 16.088], [7.236, 6.478, 16.767], [3.56, 6.266, 16.775], [0.699, 2.344, 17.086], [6.811, 0.31, 17.198], [0.164, 3.536, 18.982], [8.049, 8.036, 14.206], [0.322, 10.162, 20.11], [10.17, 5.822, 16.963], [6.474, 1.39, 15.166], [7.646, 4.128, 17.942], [1.028, 9.282, 18.766], [3.088, 9.81, 13.172], [7.632, 9.056, 15.381], [4.801, 10.154, 17.185], [6.561, 5.432, 17.873]]}, "run_times": ["melt and quench of 2 cells with the learned potential PET-MAD, 64 runs (169 atoms): 3,159 to 12,857 s each on 4 vCPUs (AMD EPYC, Intel Xeon).", "r²SCAN relaxation, 128 runs (169 atoms): 112 to 1,063 s each on 16 vCPUs (AMD EPYC, Intel Xeon).", "HSE06 single point, 4 runs (169 atoms): 953 to 1,256 s each on 16 vCPUs (AMD EPYC, Intel Xeon)."]}